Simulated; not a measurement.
{"formula": "Ca2Co2GeC", "space_group": "Immm", "property": "band gap", "method": {"name": "HSE06, without phonons or spin–orbit coupling", "program": "dft", "known_error": "In our tests HSE06 closed several narrow gaps, of up to 0.3 eV, and an optical one of 0.75 eV. A zero can also be false where the real crystal has a lower symmetry."}, "notes": ["The remaining notes are on the crystal's structure and ground state.", "r²SCAN puts the magnetic metals Cr, Fe and Co too low in energy beside many of their compounds, so one that has been made can seem unstable, most of all where that element is among its competing phases.", "r²SCAN can give a metal moments that are too large, or that the real one lacks, and can choose the wrong order."], "structure": {"cell": {"a": 3.94, "b": 6.007, "c": 8.884}, "sites": [["Ca", "4i", 0, 0, 0.3129], ["Co", "4g", 0, 0.2079, 0], ["Ge", "2b", 0, 0.5, 0.5], ["C", "2d", 0.5, 0, 0.5]], "relaxed_in": "r²SCAN", "starting_structure": "a calculated one, made by putting other elements into a structure from the Materials Project or the Crystallography Open Database and relaxing it with the learned potential PET-OMat"}, "values": {"band_gap_eV": 0.0, "sizes_of_the_largest_moments_within_atomic_spheres_μB": {"Co": 1.32}}, "ground_state": {"method": "r²SCAN", "program": "dft", "energy_above_hull_meV_per_atom": 66, "band_gap_eV": 0.0, "magnetic_order": "antiferromagnetic"}, "run_times": {"this_property": ["HSE06 single point with band energies (12 atoms, 100 k-points, bands at 8 k-points, spin-polarised): 81 s on 16 vCPUs (AMD EPYC).", "HSE06 single point (12 atoms, 100 k-points, spin-polarised): 45 s on 16 vCPUs (AMD EPYC).", "Together these used 34 vCPU-minutes."]}}